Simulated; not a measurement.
{"property": "migration barrier of a dopant or an impurity", "host": "Ge", "host_structure": "diamond-cubic", "guest": "Cr", "defect": "interstitial Cr", "charge": 1, "unpaired_electrons": 5, "choice_of_charge": "A rough first look in r²SCAN tried the charges +2, +1 and 0, and set aside +2 and 0, for which it had no lowest form that held its carriers. This one was taken as the only one left. It needn't be the stable one at a given Fermi level.", "definition": "The highest point of the lowest path that was found on which the guest can travel without end in at least one direction, counted from the defect's lowest form (a form is a relaxed local minimum), at a fixed charge and spin. As for diffusion in equilibrium, the path needn't pass through that form, though a guest that starts there has to get out of it first. The guest may take a host atom's site while that atom stays beside it (within 3.3 Å for the lowest form, unless the path has a lower one, and about 4.7 Å on the way, or 0.3 Å more in the larger cell). It leaves out the energy to form the defect, and any trapping at others.", "method": "Plane-wave PAW DFT in our DFT code, on the host's r²SCAN lattice, with the supercell fixed and all atoms free. Forms were relaxed from many starts and joined by climbing-image elastic bands, in r²SCAN at 420 eV, in 64 sites with 2×2×2 k-points. The search then went on from its low forms and hops in 216 sites with one mean-value k-point. In all it took 32 relaxations and 9 bands in r²SCAN. r²SCAN's barrier is from single points on the deciding structures, at 520 eV with 2×2×2 k-points. HSE06's adds to each of those the change from r²SCAN to HSE06 in the 64-site cell, where both relaxed the forms and the bands. HSE06 had no search of its own. The number of unpaired electrons was held, and a path on which it changes could be lower. A charged cell has a uniform background, and no correction, which would nearly cancel in a barrier. There is no zero-point, thermal, spin–orbit or added dispersion term.", "known_errors": "Against measured barriers of interstitials, r²SCAN missed 13 in covalent semiconductors, mostly silicon, by 0.11 eV on average (at worst 0.75 too low); 5 of H, Li and He in TiO₂, SnO₂ and In₂O₃ by 0.42 eV on average (at worst 1.15 too low); and 10 loosely measured ones, most in nitrides, by 0.43 eV on average (at worst 1.15 too low). HSE06 did about as well. None was of a halogen or in HfO₂, ZrO₂ or Al₂O₃, and a measured barrier can include trapping or be along a harder direction. The search can miss a lower form or path. A second one, with other random starts and twice the effort, moved 3 of 97 barriers by over 0.1 eV. VASP, on the same structures, came within 0.02 eV of 18 r²SCAN barriers of closed-shell defects in hosts with a gap, on average, and 0.11 at worst.", "migration_barrier_eV": {"r2SCAN": 0.41, "HSE06": 0.46}, "r2SCAN_barrier_is_for_travel": "in all three dimensions", "directions": {"about": "These are r²SCAN's as relaxed, and those by extent count from form A. Directions and planes are in the conventional cell, and stand for their equivalents, which together may span more dimensions than one path does. All but the lowest had a lighter search, and so are upper bounds.", "r2SCAN_barriers_by_extent_of_travel_eV": {"in all three dimensions": 0.41}}, "path": {"about": "Structures and energies here are r²SCAN's as relaxed, before the final single points, and energies count from form A. A letter stands for all of a form's copies by symmetry, and a hop may be taken either way. Up to five of the lowest forms are listed, with those on the path. Other atoms than those named may lie well off their sites.", "forms": {"A": {"r2SCAN_energy_eV": 0.0, "is": "Cr between the sites. Nearest to the guest are 4 Ge at 2.57 to 2.58 Å and 6 Ge at 2.86 to 2.88 Å."}}, "hops": [{"hop": 1, "between": ["A", "A"], "largest_moves": "Cr by 2.5 Å", "r2SCAN_energies_along_it_eV": [0.0, 0.18, 0.41, 0.3, 0.08, 0.0], "is_the_highest": true}], "a_sequence_of_hops_that_repeats": [1], "at_the_highest_saddle": "Nearest to the guest are 6 Ge at 2.51 to 2.52 Å."}, "r2SCAN_as_relaxed_by_sites_in_the_supercell_eV": {"64": 0.41, "216": 0.41, "64, for the larger cell's form and saddle": 0.41}, "structures": {"about": "The cells are the host's r²SCAN ones. The atoms are those within 4.5 Å of the guest, in Å from it, as r²SCAN relaxed them. The saddle needn't lie beside the lowest form.", "space_group": "Fd-3m (227)", "conventional_cell_ang": [[5.675, 0.0, 0.0], [0.0, 5.675, 0.0], [0.0, 0.0, 5.675]], "supercell_ang": [[0.0, -17.025, 0.0], [-17.025, 0.0, 0.0], [0.0, 0.0, -17.025]], "lowest_form": ["Cr 0.00 0.00 0.00", "Ge -1.48 1.49 -1.49", "Ge -1.48 -1.49 1.49", "Ge 1.50 1.48 1.49", "Ge 1.50 -1.49 -1.48", "Ge -2.86 0.00 0.00", "Ge 0.01 2.87 0.00", "Ge 0.01 0.00 -2.87", "Ge 0.01 0.00 2.88", "Ge 0.01 -2.88 0.00", "Ge 2.88 0.00 0.00"], "highest_saddle": ["Cr 0.00 0.00 0.00", "Ge 0.77 0.76 2.27", "Ge -0.77 2.27 0.76", "Ge -0.77 -0.76 -2.27", "Ge 0.77 -2.27 -0.76", "Ge 2.27 -0.77 0.77", "Ge -2.27 0.77 -0.77", "Ge 2.10 2.11 -2.11", "Ge -2.10 -2.11 2.11", "Ge 0.71 3.58 -0.71", "Ge -0.71 -0.71 3.58", "Ge 0.71 0.71 -3.58", "Ge -0.71 -3.58 0.71", "Ge 3.58 0.71 -0.71", "Ge -3.58 -0.71 0.71"]}, "warnings_in_any_run_including_those_set_aside": {"cutoff_below_recommended": "The cutoff of 420 eV is below the recommended 500 eV.", "changed_orbitals": "An atom's p, d or f electrons moved to other orbitals or atoms between two SCF runs."}, "run_times": ["a first look at one charge, with several r²SCAN relaxations side by side, in our DFT code (65 atoms): 1,530 s on 16 vCPUs (AMD EPYC).", "a stretch of the search, which is many r²SCAN relaxations and elastic bands, in our DFT code, 2 runs (65 to 217 atoms): 2,862 to 5,492 s each on 32 vCPUs (AMD EPYC, Intel Xeon).", "r²SCAN single point, in our DFT code, 2 runs (65 atoms): 120 to 144 s each on 16 vCPUs (AMD EPYC).", "r²SCAN single point, at the higher cutoff and on the finer mesh, in our DFT code, 2 runs (217 atoms): 491 to 659 s each on 32 vCPUs (AMD EPYC).", "relaxations in r²SCAN and then in HSE06, in our DFT code (65 atoms): 783 s on 16 vCPUs (AMD EPYC).", "elastic bands in r²SCAN and then in HSE06, with their ends' relaxations, in our DFT code (65 atoms): 1,466 s on 32 vCPUs (AMD EPYC).", "HSE06 single point, in our DFT code (65 atoms): 666 s on 16 vCPUs (AMD EPYC)."]}